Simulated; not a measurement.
{"material": "amorphous Zn₆₆Hf₁₇Sn₁₇ oxide", "family": "amorphous oxide semiconductors", "design": {"base": "Zn", "second": "Sn", "second_percent": 17, "third": "Hf", "third_percent": 17, "fourth": null, "fourth_percent": 0}, "nominal_atomic_percent": {"Hf": 7.26, "O": 57.26, "Sn": 7.26, "Zn": 28.21}, "method": "One cell of this glass, which learned potentials quenched from the melt and DFT then relaxed. One cell's values scatter about the glass's. Springs kept the hot anions from pairing. So fast a quench leaves more disorder than a real glass has, and the composition may really crystallise or unmix. VASP then calculated the cells in r²SCAN+rVV10 at one k-point, without spin. A cell counts as relaxed if no force is over 0.15 eV/Å. A learned potential proposes how the ions follow a strain or a field, and directions in which it slides are pinned. That can leave one cell's modulus a fifth too high. The moduli are Voigt's averages, an upper bound. Neighbours are counted within 1.32 times the cation's usual distance to its three nearest anions, and their means are over the cations. The mean bond length averages each kind of bond's median. The formation energy is from the elements' crystals and molecules, whose runs had their own cutoff and k-meshes, with no correction. The electrons' responses are plain r²SCAN's. ε∞ is from our DFT code, by perturbation theory on a 3×3×3 mesh, with the cells as VASP had relaxed them. The ions' part of κ is VASP's, with Born charges from a finite field at one k-point. The spectrum is VASP's, of independent electrons on a 3×3×3 mesh, with the empty bands raised by HSE06's shift. Tauc's line is fitted where α is 30,000 to 200,000 per cm, and no gap is given where it ends well below the cells' lowest transitions. The index is at 633 nm, from our DFT code's ε∞, with that spectrum's dispersion.", "check_against_measurements": {"summary": "Against measurements on dense films and bulk glasses of oxides and oxynitrides, this method's mean error, and its root-mean-square error in a change, were: density 1% low and 5% (45 cases); Young's modulus 18% low and 21% (29 cases); index 1% high and 3% (34 cases); dielectric constant κ 3% low and 37% (76 cases); Tauc gap 13% low and 23% (31 cases, and 1 with no value). Over amorphous materials of all sorts, they were 1% high and 2% for 50 bond lengths, and 1% high and 13% for 53 coordination numbers. No formation energy or thermal conductivity was compared. Those cases had ε∞ from VASP's finite field at one k-point, so the index and κ with our DFT code's ε∞ haven't been compared with measurements.", "properties": {"density": {"bar": "met", "least_change_taken_as_resolved": "12%"}, "Young's modulus": {"bar": "missed, with an error in a change of 21% (23% among films), against a bar of 11% and 64% for predicting no change", "least_change_taken_as_resolved": "26%"}, "refractive index": {"bar": "missed, with an error in a change of 4.1% among films, against a bar of 3.5% and 19% for predicting no change", "least_change_taken_as_resolved": "7%"}, "dielectric constant κ": {"bar": "missed, with an error in a change of 37% (45% among films), against a bar of 15% and 90% for predicting no change", "least_change_taken_as_resolved": "57%"}, "mean bond length": {"bar": "missed, with an error in a change of 2.7% among films, against a bar of 2% and 22% for predicting no change", "least_change_taken_as_resolved": "4%"}, "mean coordination number": {"bar": "missed, with an error in a change of 13% (15% among films), against a bar of 10% and 69% for predicting no change", "least_change_taken_as_resolved": "17%"}}}, "atoms_in_the_cell": {"Hf": 7, "O": 56, "Sn": 7, "Zn": 28}, "density_g_per_cm3": 6.818, "youngs_modulus_gpa": 128.692, "mean_coordination": 4.929, "mean_bond_length_angstrom": 2.036, "formation_energy_ev_per_atom": -2.068, "static_dielectric_constant": 14.954, "refractive_index": 2.105, "bulk_modulus_gpa": 137.543, "shear_modulus_gpa": 47.874, "electronic_dielectric_constant": 4.258, "hse06_gap_between_levels_at_gamma_ev": 3.009, "failures": [], "structure_from_the_learned_potential": {"cubic_cell_side_angstrom": 10.56, "positions_angstrom": {"Hf": [[7.273, 9.13, 0.938], [0.372, 7.608, 6.291], [3.381, 4.087, 9.465], [6.553, 6.667, 3.497], [8.854, 10.403, 8.084], [0.844, 2.357, 8.37], [5.856, 1.481, 9.551]], "O": [[2.086, 5.742, 9.414], [4.421, 2.589, 0.123], [9.821, 1.934, 0.851], [7.217, 4.332, 10.113], [0.153, 7.749, 4.305], [2.677, 0.181, 0.006], [7.714, 10.276, 2.651], [7.999, 3.197, 6.06], [7.994, 0.405, 6.006], [9.586, 8.635, 7.357], [10.207, 1.208, 7.018], [6.874, 7.359, 10.34], [9.816, 4.938, 1.358], [0.303, 3.304, 5.25], [7.686, 1.512, 8.693], [5.177, 0.646, 7.808], [3.686, 7.821, 0.818], [5.08, 3.155, 8.344], [0.174, 9.833, 1.759], [0.225, 0.458, 9.212], [7.115, 9.125, 7.907], [1.145, 8.331, 9.745], [2.365, 1.025, 7.798], [4.391, 6.727, 3.608], [4.823, 7.456, 6.629], [6.807, 5.495, 1.811], [8.425, 2.22, 3.53], [1.679, 3.074, 10.078], [6.133, 5.161, 4.87], [10.478, 5.742, 6.897], [1.745, 2.291, 2.136], [4.628, 5.727, 8.986], [9.47, 6.665, 9.608], [7.303, 7.847, 4.895], [2.25, 6.621, 6.319], [2.531, 1.376, 5.117], [8.639, 9.632, 10.052], [8.578, 5.681, 3.862], [5.394, 9.829, 5.306], [7.538, 5.83, 7.583], [9.86, 3.676, 8.687], [1.593, 9.178, 6.813], [6.901, 2.094, 0.742], [1.463, 6.403, 2.162], [5.853, 10.229, 10.529], [6.043, 8.236, 2.274], [4.127, 4.979, 0.985], [4.654, 0.616, 2.543], [10.508, 0.383, 4.329], [2.39, 3.635, 7.598], [8.903, 7.558, 1.633], [2.858, 4.318, 4.322], [5.828, 3.173, 3.045], [2.929, 9.24, 3.965], [5.019, 2.102, 5.46], [3.755, 8.838, 8.615]], "Sn": [[5.831, 3.818, 1.175], [4.094, 0.447, 4.414], [5.281, 9.295, 7.279], [1.926, 9.864, 8.755], [8.248, 5.909, 0.412], [10.12, 6.391, 2.853], [9.386, 1.857, 5.267]], "Zn": [[10.148, 8.651, 0.251], [4.722, 3.848, 4.571], [8.95, 4.534, 7.05], [8.59, 2.672, 10.125], [3.336, 1.539, 1.382], [8.138, 7.536, 8.432], [4.107, 8.441, 2.596], [3.491, 7.519, 5.128], [7.403, 9.71, 4.614], [6.651, 1.389, 2.614], [6.226, 4.738, 8.409], [3.758, 2.13, 6.992], [3.331, 6.853, 8.004], [0.487, 3.443, 1.151], [1.184, 0.283, 5.943], [7.662, 3.956, 4.136], [3.116, 5.466, 2.738], [0.975, 9.415, 3.439], [1.65, 2.732, 3.97], [4.118, 9.463, 10.545], [6.637, 1.77, 6.525], [5.076, 6.655, 0.136], [0.254, 5.489, 8.894], [9.443, 0.77, 2.45], [1.968, 7.009, 0.357], [0.822, 0.722, 0.617], [6.513, 6.588, 6.201], [1.641, 4.686, 6.001]]}}, "structure_relaxed_by_dft": {"cubic_cell_side_angstrom": 10.54, "positions_angstrom": {"Hf": [[7.275, 9.116, 0.935], [0.373, 7.603, 6.28], [3.366, 4.074, 9.463], [6.544, 6.657, 3.485], [8.856, 10.395, 8.067], [0.839, 2.366, 8.335], [5.844, 1.472, 9.532]], "O": [[2.081, 5.717, 9.42], [4.411, 2.567, 0.118], [9.804, 1.921, 0.866], [7.206, 4.314, 10.095], [0.142, 7.743, 4.299], [2.673, 0.167, 0.003], [7.714, 10.237, 2.643], [7.969, 3.194, 6.054], [7.984, 0.411, 5.998], [9.585, 8.63, 7.358], [10.2, 1.209, 6.982], [6.866, 7.342, 10.312], [9.788, 4.917, 1.37], [0.274, 3.319, 5.223], [7.679, 1.513, 8.676], [5.187, 0.65, 7.78], [3.676, 7.803, 0.843], [5.05, 3.15, 8.325], [0.186, 9.769, 1.728], [0.226, 0.461, 9.178], [7.118, 9.118, 7.893], [1.159, 8.294, 9.669], [2.378, 1.041, 7.79], [4.391, 6.718, 3.598], [4.832, 7.432, 6.618], [6.776, 5.47, 1.812], [8.376, 2.214, 3.516], [1.671, 3.044, 10.061], [6.109, 5.157, 4.865], [10.455, 5.742, 6.894], [1.746, 2.265, 2.132], [4.615, 5.714, 8.982], [9.468, 6.68, 9.628], [7.306, 7.833, 4.882], [2.246, 6.618, 6.322], [2.517, 1.393, 5.107], [8.635, 9.605, 10.027], [8.549, 5.655, 3.868], [5.382, 9.81, 5.289], [7.538, 5.822, 7.591], [9.837, 3.674, 8.677], [1.61, 9.167, 6.783], [6.887, 2.072, 0.744], [1.446, 6.399, 2.161], [5.849, 10.202, 10.496], [6.036, 8.204, 2.248], [4.098, 4.947, 0.974], [4.653, 0.567, 2.535], [10.473, 0.4, 4.285], [2.366, 3.636, 7.574], [8.85, 7.531, 1.662], [2.823, 4.335, 4.312], [5.773, 3.155, 3.035], [2.919, 9.231, 3.972], [5.016, 2.108, 5.436], [3.763, 8.825, 8.596]], "Sn": [[5.811, 3.796, 1.171], [4.083, 0.461, 4.412], [5.286, 9.274, 7.258], [1.938, 9.854, 8.721], [8.228, 5.889, 0.421], [10.09, 6.375, 2.863], [9.352, 1.865, 5.245]], "Zn": [[10.139, 8.585, 0.211], [4.683, 3.864, 4.56], [8.931, 4.531, 7.032], [8.578, 2.666, 10.118], [3.339, 1.515, 1.383], [8.112, 7.534, 8.448], [4.116, 8.463, 2.607], [3.496, 7.498, 5.126], [7.408, 9.696, 4.61], [6.638, 1.377, 2.622], [6.208, 4.73, 8.383], [3.751, 2.152, 6.964], [3.335, 6.844, 7.997], [0.491, 3.436, 1.139], [1.174, 0.278, 5.907], [7.606, 3.939, 4.132], [3.11, 5.47, 2.714], [0.987, 9.386, 3.413], [1.629, 2.74, 3.953], [4.117, 9.428, 10.527], [6.617, 1.774, 6.536], [5.067, 6.644, 0.151], [0.25, 5.492, 8.886], [9.435, 0.752, 2.443], [1.962, 7.011, 0.361], [0.819, 0.708, 0.612], [6.531, 6.576, 6.195], [1.62, 4.697, 5.985]]}}, "run_times": ["melt and quench on the learned potential PET-MAD-S 1.6, 6 runs (96 to 103 atoms): 2,173 to 4,240 s each on 16 vCPUs (AMD EPYC, Intel Xeon).", "r²SCAN response to a field in our DFT code, 4 runs (96 to 98 atoms): 30 to 33 s each on one H100."]}